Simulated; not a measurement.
{"formula": "CePaO4", "space_group": "R-3m", "property": "magnetic ordering temperature, exchange couplings and magnons", "method": {"name": "r²SCAN fit to collinear orders' energies, with a classical Monte Carlo", "program": "The DFT code and UppASD 6.0.2", "known_error": "Our tests had too few crystals with such spins to give its error."}, "notes": ["These values belong to the calculated collinear order, which may well not be the real one, and another order would have others.", "The Curie–Weiss temperature is much rougher than an ordering temperature, and can have the wrong sign where couplings compete.", "With the same couplings, quantum spins S would have mean-field and Curie–Weiss temperatures (S + 1)/S times as large as these classical ones.", "The remaining notes are on the crystal's structure and ground state.", "Few compounds of Pa have been made, so a missing competing phase is likelier than usual.", "r²SCAN leaves the 4f electron of trivalent Ce at the Fermi level, which can make an insulator a metal. A partly filled 4f shell has several states in r²SCAN, and a calculation can end in one that is up to 0.1 eV per atom above the lowest.", "The ground state's two gaps alone don't show whether spin–orbit coupling has inverted the bands.", "Beside the open 4f shell of trivalent Ce, Eu or Yb, the gap in r²SCAN usually opens at the 4f levels, and was 4 to 8 times too narrow in our tests on five oxides.", "r²SCAN can choose the wrong magnetic order, or give one to a crystal that really has none."], "caution": "Some of these results are doubtful; see the notes after them.", "values": {"neel_temperature_K": null}, "structure": {"cell": {"a": 3.902, "c": 18.916}, "sites": [["Ce", "3a", 0, 0, 0], ["Pa", "3b", 0, 0, 0.5], ["O", "6c", 0, 0, 0.1329], ["O", "6c", 0, 0, 0.3842]], "relaxed_in": "r²SCAN", "starting_structure": "a calculated one from the Alexandria database"}, "ground_state": {"method": "r²SCAN", "program": "dft", "energy_above_hull_meV_per_atom": 0, "magnetic_order": "antiferromagnetic", "kind_of_order_is_decided_in_this_method": false}, "notes_on_the_results": {"notes": ["Because of the f moments of Ce, none of the figures below is given as a value.", "The couplings are from the energies of collinear orders, with the relaxed crystal held. 16 runs were made, in cells of up to 24 atoms, of which 1 is left out, for moments that changed their sizes or directions. The k-meshes have 60 to 128 points.", "They are fitted to E = −Σ J e·e over pairs of unit vectors, so a positive J favours parallel spins. There are 5 couplings, out to 7.8 Å, which take in those of longer bonds. Of the couplings, 1 is too small to tell from none, and taken as none. The fit misses the energies by 0.24 meV per spin, where those energies span 49 meV per spin. The spins are Ce 1.0 μB, by the orders' net moments. Spin–orbit coupling is left out, and the functional describes the f moments of Ce badly, so what follows may be far from the truth.", "The chief couplings in meV, each with the first atom's number of such neighbours and how their spins lie: Ce–Ce +6.00 (6 at 3.90 Å, parallel), −0.11 (6 at 6.70 Å, opposed), +6.18 (6 at 6.76 Å, parallel), +2.90 (6 at 7.80 Å, parallel).", "All of one atom's couplings add up to: Ce +91.1 meV. In such a sum each counts as positive where it favours this order. In the model, parallel spins lie 0.65 meV per spin above this order, with the structure held.", "In the model this order is stable against every small turn, so no spiral, canting or other order lies lower.", "In a classical Monte Carlo (UppASD) it orders at 254 K, against 353 K in mean field. In one direction its order has next to no stiffness, since its layers or chains are hardly coupled or since couplings cancel, and a lone layer or chain of such spins never quite orders. So the Monte Carlo's figure is only an estimate: the temperature at which the order spreads across the finite sample that was simulated, or across one of its layers. Whether and where the real crystal orders would depend on its anisotropy and on quantum fluctuations, which are left out. The Curie–Weiss temperature is +347 K for these classical spins.", "Magnons, by UppASD's linear spin-wave theory without anisotropy: their band is 219 meV wide, and a softer mode lies below the long waves, so no speed is given for them. The highest magnons lie above this calculation's gap of about 0.21 eV, though the theory assumes that they lie far below the electrons' own excitations. So their bandwidth may be far too high.", "The remaining notes are on the crystal's structure and ground state.", "The magnetic order is undecided, since the lowest states are too close to rank with confidence."]}, "run_times": {"this_property": ["r²SCAN single point, 6 runs (12 atoms, spin-polarised): from 40 s (128 k-points) to 4.5 min (120 k-points) on 4 vCPUs (Intel Xeon), summing to 11 min.", "r²SCAN single point, 10 runs (24 atoms, spin-polarised): from 26 s to 2.8 min (both of those: 60 k-points) on 16 vCPUs, summing to 14 min.", "UppASD, classical Heisenberg Monte Carlo temperature scan with the model's ground state and spin waves (2 spins and 24 couplings per cell, supercells of some thousands of spins): 27 s on 16 vCPUs (Intel Xeon).", "Together these used 4.7 vCPU-hours."]}}